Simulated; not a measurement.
{"formula": "Mn5Co6As", "space_group": "Immm", "property": "magnetocrystalline anisotropy and orbital moments", "method": {"name": "r²SCAN with spin–orbit coupling, in the projected form, by second variation, summed by tetrahedra, without the spins' canting", "program": "dft", "known_error": "On 20 ferromagnetic metals in our tests, given their measured structures and orders, it had the measured easy direction for 16 and the anisotropy constant within a factor of two for 10, but another order can reverse its sign. r²SCAN has no unique form for spins that can tilt. On 60 random magnets with small cells, in the DFT code but with smearing, older PAW data and coarser k-meshes, the spin–orbit part in its multicollinear form, which we trust less, differed from the projected form's by a median of 21%, and had the other sign for 6."}, "notes": ["These values belong to the calculated collinear order, which may well not be the real one, and another order would have others.", "The anisotropy is for 0 K, and includes the dipolar energy. We haven't tested the orbital moments against measurements.", "An element's sites are numbered as they come in the structure.", "The remaining notes are on the crystal's structure and ground state.", "r²SCAN puts the magnetic metals Cr, Fe and Co too low in energy beside many of their compounds, so one that has been made can seem unstable, most of all where that element is among its competing phases.", "r²SCAN can give a metal moments that are too large, or that the real one lacks, and can choose the wrong order.", "r²SCAN's large moments on Mn made several metals' volumes over 5% too large in our tests."], "caution": "Some of these results are doubtful; see the notes after them.", "structure": {"cell": {"a": 4.023, "b": 5.7, "c": 12.108}, "sites": [["Mn", "2a", 0, 0, 0], ["Mn", "4i", 0, 0, 0.3302], ["Mn", "4j", 0.5, 0, 0.1664], ["Co", "4h", 0, 0.2471, 0.5], ["Co", "8l", 0, 0.2516, 0.1658], ["As", "2d", 0.5, 0, 0.5]], "relaxed_in": "r²SCAN", "starting_structure": "a guess, made by putting other elements into another crystal's structure, and relaxing or resizing it with learned potentials"}, "values": {"anisotropy_constant_MJ_per_m3": 0.0034, "anisotropy_energy_meV_per_magnetic_atom": 0.0003, "easy_axis": "c", "hard_axis": "a", "direction_is_clear_of_the_k_point_error": false, "spin_magnetisation_T": 1.85, "orbital_moments_μB": {"spins along c": {"Mn1": 0.014, "Mn2": 0.014, "Mn3": 0.013, "Co1": 0.02, "Co2": 0.028}, "spins along b": {"Mn1": 0.013, "Mn2": 0.014, "Mn3": 0.014, "Co1": 0.023, "Co2": 0.028}}}, "ground_state": {"method": "r²SCAN", "program": "dft", "energy_above_hull_meV_per_atom": 41, "magnetic_order": "ferromagnetic"}, "notes_on_the_results": {"notes": ["Spin–orbit coupling is added to the collinear state by second variation. In r²SCAN the spin moments within atomic spheres are Mn1 3.16, Mn2 3.12, Mn3 3.19, Co1 1.07, Co2 1.21, As −0.03 μB. The magnetic atoms are taken to be those of Mn1, Mn2, Mn3, Co1 and Co2.", "The easiest direction comes out as c. Spins along b cost 0.0003 meV per magnetic atom more, and along a, the hardest, 0.0047. The barrier between the first two is K = 0.0034 MJ/m³, to within about 0.0140 from the k-points and how they are summed. K is too near its error, so which direction is easier isn't settled.", "In meV per magnetic atom, the energy along b less that along c is made of +0.0021 from spin–orbit coupling in second variation with smearing, −0.0010 from removing the smearing and −0.0008 from the dipolar fields between the atoms (without a sample's shape). Half the change in each element's spin–orbit energy is Mn −0.0050, Co +0.0084, As −0.0016. That splits what two elements cause together equally between them, and would add up to the first part if second order were exact.", "Orbital moments are means over a site's atoms, projected on orthogonalised (Löwdin) atomic orbitals, in second variation, and positive where parallel to the atom's spin.", "The anisotropy field 2|K|/M would be 0.0047 T and the hardness 0.04, but no field, magnetic hardness or energy product is given as a value, since K's sign isn't settled.", "The elements' parts nearly cancel, so second variation may be far off a self-consistent result.", "The dipolar part is summed over the spin density of the run without spin–orbit coupling. It leaves out each atom's field on itself, taking an atom to be all the points that lie nearest to it.", "In its projected form, r²SCAN sees the spin density only along the direction that is being tested, so a tilt of the spins away from that direction has no exchange field. Symmetry lets the spins cant when they lie along some of these directions. The projected form leaves out the energy of that canting, which can exceed the whole anisotropy, and reverse its sign.", "The finest k-mesh has 1,944 points. The directions' energies are summed on it by tetrahedra, which have no smearing but converge more slowly with the k-mesh. The density, the spin and orbital moments and the elements' shares have a Gaussian smearing of 0.1 eV. The PAW data and the cutoff, of 561 eV, are the defaults of the DFT code."]}, "run_times": {"this_property": ["r²SCAN single point (12 atoms, 243 k-points, spin-polarised): 37 s on 4 vCPUs (Intel Xeon).", "NumPy and SciPy, dipolar sum over the spin density: 7 s on 4 vCPUs (Intel Xeon).", "r²SCAN single point with force-theorem magnetic anisotropy, continued from the converged state (12 atoms, 243 k-points, 1,944-point k-mesh for the non-self-consistent bands, spin-polarised): 6.5 min on 4 vCPUs (Intel Xeon).", "Together these used 29 vCPU-minutes."]}}